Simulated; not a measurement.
{"formula": "Y2Ni3Ir", "space_group": "R-3m", "property": "relaxed structure and formation energy", "method": {"name": "r²SCAN", "program": "dft", "known_error": "On alloys and other crystals with few anions or none in our tests, it missed measured formation enthalpies by 0.05 eV per atom and volumes by 1.5% on average. Its competing phases and elements may have used any of our builds. Put on one zero, their energies agreed within 0.13 meV per atom in nine of ten, but about one magnetic run in fifty ended in another state."}, "notes": ["A learned potential took the relaxation's first steps, and DFT finished it. No distortion of lower symmetry was looked for, except any that an order of spins or orbitals brings, so the crystal may be unstable against one.", "The values with spin–orbit coupling rest on a further run, with no atom moved. All the others leave it out.", "The hull is built from a list of measured and predicted phases of these elements, in the same method. Most of those were relaxed by a learned potential and then loosely by DFT, which in a few left the potential's cell as it was.", "In our tests the cohesive energies of 22 transition metals missed by 0.4 eV per atom on average, and a compound carries its elements' errors in proportion.", "The states at the Fermi level are averaged over about 0.1 eV.", "The formation energy is relative to hcp Y (ferromagnetic in r²SCAN, unlike the real metal; the moments lower that metal by about 40 meV per Y atom), ferromagnetic fcc Ni and fcc Ir.", "Our list of phases has no other structure of this formula, so none was compared."], "values": {"formation_energy_eV_per_atom": -0.533, "energy_above_hull_meV_per_atom": 0, "cohesive_energy_eV_per_atom": 5.42, "band_gap_eV": 0.0, "states_at_fermi_level_per_eV_per_atom": 1.05, "unenhanced_sommerfeld_coefficient_mJ_per_K2_per_mol_of_atoms": 2.47, "density_g_per_cm3": 9.59, "volume_Å3_per_atom": 15.76, "magnetic_order": "none", "formation_energy_with_spin_orbit_eV_per_atom": -0.533, "band_gap_with_spin_orbit_eV": 0.0, "states_at_fermi_level_with_spin_orbit_per_eV_per_atom": 1.08, "dimensions_of_bonding": 3, "is_polar": false, "nearest_neighbours_Å": {"Ni–Ni": 2.52, "Ni–Ir": 2.59, "Y–Ir": 2.97}, "neighbours": {"Y": "3 Ir at 2.97 Å, 9 Ni (6 at 2.98 and 3 at 3.07 Å) and 4 Y (3 at 3.12 and 1 at 3.17 Å)", "Ni": "4 Ni at 2.52 Å, 2 Ir at 2.59 Å and 6 Y (4 at 2.98 and 2 at 3.07 Å) [icosahedron]", "Ir": "6 Ni at 2.59 Å and 6 Y at 2.97 Å [icosahedron]"}, "lowest_mixture_of_other_formulas": [{"formula": "Y3Ni8Ir", "space_group": "R-3m", "share_of_atoms": 0.7, "formation_energy_eV_per_atom": -0.423, "structure_is_by_analogy": true}, {"formula": "Y5Ir3", "space_group": "P4/ncc", "share_of_atoms": 0.2, "formation_energy_eV_per_atom": -0.832, "structure_is_from": "the Materials Project"}, {"formula": "YNiIr", "space_group": "Imma", "share_of_atoms": 0.1, "formation_energy_eV_per_atom": -0.673, "structure_is_from": "Alexandria"}], "energy_above_that_mixture_meV_per_atom": -4}, "structure": {"cell": {"a": 5.044, "c": 12.875}, "sites": [["Y", "6c", 0, 0, 0.3768], ["Ni", "9d", 0.5, 0, 0.5], ["Ir", "3a", 0, 0, 0]], "relaxed_in": "r²SCAN", "before_relaxation": {"source": "a calculated one from the Alexandria database", "space_group": "R-3m", "cell": {"a": 5.093, "c": 12.973}, "sites": [["Y", "6c", 0, 0, 0.3764], ["Ni", "9d", 0.5, 0, 0.5], ["Ir", "3a", 0, 0, 0]]}}, "notes_on_the_results": {"notes": ["The relaxed crystal is itself among the listed phases, one from Alexandria.", "No lower state came from starting with parallel or opposed spins."]}, "run_times": {"relaxation_and_ground_state": ["The learned potential PET-OMat, first guess at the structure, which DFT may not use (6 atoms): 12 s on 4 vCPUs (AMD EPYC).", "r²SCAN single point, 17 runs: from 7 s (6 atoms, 98 k-points, spin-polarised) to 32 s (6 atoms, 7×7×7 k-mesh, spin-polarised, light settings) on 4 vCPUs (AMD EPYC), summing to 3.9 min.", "r²SCAN single point, 3 runs (12 atoms, spin-polarised, light settings): from 14 s (196 k-points) to 21 s (256 k-points) on 16 vCPUs (AMD EPYC), summing to 54 s.", "r²SCAN relaxation (6 atoms, 432 k-points, 5 steps): 11 s on 4 vCPUs (AMD EPYC).", "r²SCAN single point with band energies (6 atoms, 448 k-points, bands at 247 k-points): 27 s on 4 vCPUs (Intel Xeon).", "r²SCAN single point with density of states (6 atoms, 6×6×6 k-mesh, 12×12×12 k-mesh for the density of states): 18 s on 4 vCPUs (Intel Xeon).", "r²SCAN+SOC single point with density of states (6 atoms, 6×6×6 k-mesh, 12×12×12 k-mesh for the density of states): 11 s on 16 vCPUs (Intel Xeon).", "Together these used 38 vCPU-minutes."]}}